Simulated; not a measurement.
{"formula": "CoFeTi4S8", "space_group": "P-1", "property": "plasma frequency and Fermi velocity", "method": {"name": "r²SCAN", "program": "The DFT code and BoltzTraP2 26.3.1", "known_error": "In our tests on 28 metals, its plasma frequencies missed the measured ones by 13% in the median and were mostly too high, most of all in the magnets Fe and FeSn, at 1.7 and 2.6 times the measured."}, "notes": ["BoltzTraP2 interpolated the bands from 3844 irreducible k-points. The sums over the Fermi surface are at 300 K, without spin–orbit coupling. The plasma frequency is Drude's, unscreened. All electrons are taken to have one mean free path λ, which isn't calculated. Correlations that make electrons heavier are left out.", "These are the figures of the magnetic order that is given, and can change much with that order.", "The remaining notes are on the crystal's structure and ground state.", "Without a U, r²SCAN can turn an insulating sulfide or selenide with moments into a metal, as r²SCAN did GaV₄S₈ in our tests, though most such metals had no gap in HSE06 either.", "r²SCAN can give a metal moments that are too large, or that the real one lacks, and can choose the wrong order."], "values": {"plasma_frequency_eV": 2.07, "rms_fermi_velocity_1e5_m_per_s": 2.66, "resistivity_times_mean_free_path_1e-16_ohm_m2": 33.1, "lowest_plasma_frequency_eV": 1.59, "highest_plasma_frequency_eV": 2.37, "resistivity_times_mean_free_path_along_best_axis_1e-16_ohm_m2": 25.9, "resistivity_times_mean_free_path_along_worst_axis_1e-16_ohm_m2": 52.7, "spin_polarisation_of_current_percent": -19}, "structure": {"cell": {"a": 5.959, "b": 6.676, "c": 6.845, "alpha": 75.15, "beta": 90.02, "gamma": 63.37}, "sites": [["Co", "1a", 0, 0, 0], ["Fe", "1b", 0, 0, 0.5], ["Ti", "2i", 0.2693, 0.4902, 0.6276], ["Ti", "2i", 0.2674, 0.4907, 0.1269], ["S", "2i", 0.0375, 0.2553, 0.688], ["S", "2i", 0.0377, 0.2542, 0.1848], ["S", "2i", 0.4498, 0.7588, 0.5603], ["S", "2i", 0.4476, 0.759, 0.0602]], "relaxed_in": "r²SCAN", "starting_structure": "a calculated one from the Materials Project"}, "ground_state": {"method": "r²SCAN", "program": "dft", "energy_above_hull_meV_per_atom": 11, "magnetic_order": "ferrimagnetic"}, "notes_on_the_results": {"notes": ["The plasma frequency is 2.37 eV at 2° from c, 2.16 at 11° from a and 1.59 at 11° from the normal to the ac plane, with a root mean square of 2.07.", "The resistivity times λ is 25.9 × 10⁻¹⁶ Ω m² at 5° from c, 30.2 at 9° from a and 52.7 at 7° from the normal to the ac plane, with a harmonic mean of 33.1.", "The mean plasma frequency is 1.32 eV for the majority spin and 1.60 eV for the minority spin, which add in squares. In these sums the two spins have 0.08 and 0.30 states per eV and atom, with root-mean-square velocities of 3.66 and 2.31 × 10⁵ m/s. With one relaxation time, the current's spin polarisation is 19%, in favour of the minority spin."]}, "run_times": {"this_property": ["r²SCAN single point with band energies, 15 runs (14 atoms, 480 k-points, spin-polarised): from 56 s (bands at 549 k-points) to 84 s (bands at 484 k-points) on 16 vCPUs (AMD EPYC), summing to 18 min.", "BoltzTraP2, band interpolation and Boltzmann transport, 3 runs (14 atoms): from 3 s (13 bands, 170 irreducible k-points) to 8 s (12 bands, 1,276 irreducible k-points) on 4 vCPUs (AMD EPYC), summing to 14 s.", "BoltzTraP2, band interpolation and Boltzmann transport (14 atoms, 13 bands, 3,844 irreducible k-points): 29 s on 32 vCPUs (AMD EPYC).", "Together these used 5.1 vCPU-hours."]}}